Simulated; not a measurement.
{"formula": "La2PdSi", "space_group": "P2_1/m", "property": "relaxed structure and formation energy", "method": {"name": "r²SCAN", "program": "dft", "known_error": "On alloys and other crystals with few anions or none in our tests, it missed measured formation enthalpies by 0.05 eV per atom and volumes by 1.5% on average. Its competing phases and elements may have used any of our builds. Put on one zero, their energies agreed within 0.13 meV per atom in nine of ten, but about one magnetic run in fifty ended in another state."}, "notes": ["A learned potential took the relaxation's first steps, and DFT finished it. No distortion of lower symmetry was looked for, except any that an order of spins or orbitals brings, so the crystal may be unstable against one.", "The hull is built from a list of measured and predicted phases of these elements, in the same method. Most of those were relaxed by a learned potential and then loosely by DFT, which in a few left the potential's cell as it was.", "In our tests the cohesive energies of 22 transition metals missed by 0.4 eV per atom on average, and a compound carries its elements' errors in proportion.", "The states at the Fermi level are averaged over about 0.1 eV.", "A label such as La1 counts that element's sites, in the structure's order.", "The formation energy is relative to double hcp La, fcc Pd (ferromagnetic in r²SCAN, unlike the real metal; the moments lower that metal by about 10 meV per Pd atom) and diamond Si."], "structure": {"cell": {"a": 6.048, "b": 4.436, "c": 8.419, "beta": 110.52}, "sites": [["La", "2e", 0.1973, 0.25, 0.4175], ["La", "2e", 0.7094, 0.25, 0.9391], ["Pd", "2e", 0.168, 0.25, 0.7814], ["Si", "2e", 0.6338, 0.25, 0.2923]], "relaxed_in": "r²SCAN", "before_relaxation": {"source": "a calculated one from the Alexandria database", "space_group": "P2_1/m", "cell": {"a": 5.978, "b": 4.42, "c": 8.352, "beta": 108.6}, "sites": [["La", "2e", 0.204, 0.25, 0.4199], ["La", "2e", 0.7113, 0.25, 0.9327], ["Pd", "2e", 0.1677, 0.25, 0.7829], ["Si", "2e", 0.6398, 0.25, 0.2904]]}}, "values": {"formation_energy_eV_per_atom": -0.792, "energy_above_hull_meV_per_atom": 44, "cohesive_energy_eV_per_atom": 4.95, "band_gap_eV": 0.0, "states_at_fermi_level_per_eV_per_atom": 0.58, "unenhanced_sommerfeld_coefficient_mJ_per_K2_per_mol_of_atoms": 1.37, "density_g_per_cm3": 6.47, "volume_Å3_per_atom": 26.45, "magnetic_order": "none", "dimensions_of_bonding": 3, "is_polar": false, "nearest_neighbours_Å": {"Pd–Si": 2.69, "La–Pd": 3.07}, "neighbours": {"La1": "3 Pd (1 at 3.13 and 2 at 3.16 Å), 4 Si (1 at 3.17 and 3 at 3.19 Å) and 4 La (2 at 3.86 and 2 at 3.93 Å)", "La2": "4 Pd (1 at 3.07, 2 at 3.13 and 1 at 3.47 Å), 3 Si (1 at 3.16 and 2 at 3.19 Å) and 7 La at 3.77 to 4.07 Å", "Pd": "2 Si at 2.69 Å (111° apart) and 7 La at 3.07 to 3.47 Å", "Si": "2 Pd at 2.69 Å (111° apart) and 7 La (1 at 3.16, 1 at 3.17 and 5 at 3.19 Å)"}, "lowest_mixture_of_other_formulas": [{"formula": "La4Si3", "space_group": "I-43d", "share_of_atoms": 0.438, "formation_energy_eV_per_atom": -0.762, "structure_is_by_analogy": true}, {"formula": "LaPd", "space_group": "Cmcm", "share_of_atoms": 0.375, "formation_energy_eV_per_atom": -0.844, "structure_is_from": "the Materials Project"}, {"formula": "LaPdSi", "space_group": "P2_1/c", "share_of_atoms": 0.188, "formation_energy_eV_per_atom": -0.994, "structure_is_from": "the Materials Project"}], "energy_above_that_mixture_meV_per_atom": 44}, "notes_on_the_results": {"notes": ["Another structure of this formula, one from Alexandria in space group Amm2, lies 20 meV per atom below the crystal. That structure has a formation energy of −0.811 eV per atom and 26.4 Å³ per atom, and is listed with 4 atoms in its primitive cell. On its own mesh of k-points, that structure's gap is zero in r²SCAN.", "No lower state came from starting with parallel or opposed spins."]}, "run_times": {"relaxation_and_ground_state": ["The learned potential PET-MAD, first guess at the structure, which DFT may not use (8 atoms): 12 s on 4 vCPUs (AMD EPYC).", "r²SCAN single point, 9 runs (8 atoms): from 22 s (168 k-points, light settings) to 87 s (168 k-points, spin-polarised, light settings) on 4 vCPUs, summing to 6.3 min.", "r²SCAN single point, 3 runs: from 18 s (8 atoms, 420 k-points) to 26 s (16 atoms, 84 k-points, spin-polarised, light settings) on 16 vCPUs (Intel Xeon), summing to 69 s.", "r²SCAN relaxation (8 atoms, 200 k-points, 9 steps): 56 s on 16 vCPUs (Intel Xeon).", "r²SCAN single point with band energies (8 atoms, 240 k-points, bands at 311 k-points): 25 s on 16 vCPUs (Intel Xeon).", "Together these used 66 vCPU-minutes."]}}